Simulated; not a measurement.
{"formula": "Cu6OF11", "space_group": "P1", "property": "magnetic ground state among collinear orders", "method": {"name": "r²SCAN", "program": "dft", "known_error": "On insulators without a U in our tests, it told rightly whether a magnet has a net moment or is an antiferromagnet in 124 of 135, missed measured ordered moments by 0.4 μB on average, and gave an order to 9 of 22 that really have none. Its competing phases and elements may have used one too. Put on one zero, their energies agreed within 0.13 meV per atom in nine of ten, but about one magnetic run in fifty ended in another state."}, "notes": ["The moments are spins alone, and a site's is that within a sphere whose radius is about 0.4 of its atom's shortest bond.", "A label such as Cu1 counts that element's sites, in the structure's order."], "caution": "Some of these results are doubtful; see the notes after them.", "structure": {"cell": {"a": 3.2, "b": 4.571, "c": 13.791, "alpha": 88.78, "beta": 89.32, "gamma": 84.12}, "sites": [["Cu", "1a", 0, 0, 0], ["Cu", "1a", 0.0083, 0.0267, 0.6598], ["Cu", "1a", 0.4614, 0.4699, 0.5067], ["Cu", "1a", 0.4932, 0.4896, 0.1688], ["Cu", "1a", 0.5101, 0.5096, 0.8312], ["Cu", "1a", 0.9861, 0.9791, 0.3376], ["O", "1a", 0.4981, 0.2209, 0.6119], ["F", "1a", 0.0144, 0.7207, 0.568], ["F", "1a", 0.0328, 0.7004, 0.2357], ["F", "1a", 0.0506, 0.722, 0.898], ["F", "1a", 0.4416, 0.7569, 0.4033], ["F", "1a", 0.4544, 0.7809, 0.0671], ["F", "1a", 0.4876, 0.8046, 0.7309], ["F", "1a", 0.5318, 0.1977, 0.2702], ["F", "1a", 0.5442, 0.2195, 0.9334], ["F", "1a", 0.9333, 0.2601, 0.4388], ["F", "1a", 0.9527, 0.2787, 0.1016], ["F", "1a", 0.9715, 0.2951, 0.7677]], "relaxed_in": "r²SCAN", "starting_structure": "a calculated one from the Materials Project"}, "values": {"magnetic_order": "antiferromagnetic", "kind_of_order_is_decided_in_this_method": true, "net_moment_μB_per_formula_unit": 0.0, "site_moments_μB": {"Cu1": [0.74, -0.74], "Cu2": [0.88, -0.88], "Cu3": [0.71, -0.71], "Cu4": [0.74, -0.74], "Cu5": [0.74, -0.74], "Cu6": [0.74, -0.74], "O": [0.21, -0.21], "F1": [0.04, -0.04]}, "list_of_orders": [{"order": "spins opposed in none of the Cu1–Cu1 pairs at 3.21 Å, all of the Cu2–Cu3 pairs at 3.29 Å, all at 3.50 Å, all of the Cu2–Cu5 pairs at 3.51 Å and all of the Cu1–Cu5 pairs at 3.53 Å", "energy_meV_per_magnetic_atom": -46}, {"order": "spins opposed in none of the Cu1–Cu1 pairs at 3.21 Å, all of the Cu2–Cu3 pairs at 3.29 Å, all at 3.50 Å, all of the Cu2–Cu5 pairs at 3.51 Å, none of the Cu1–Cu5 pairs at 3.53 Å and none of the Cu3–Cu6 pairs at 3.53 Å", "energy_meV_per_magnetic_atom": -40}, {"order": "spins opposed in none of the Cu1–Cu1 pairs at 3.21 Å, all of the Cu2–Cu3 pairs at 3.29 Å, all at 3.50 Å, all of the Cu2–Cu5 pairs at 3.51 Å, none of the Cu1–Cu5 pairs at 3.53 Å and all of the Cu3–Cu6 pairs at 3.53 Å", "energy_meV_per_magnetic_atom": -39}, {"order": "the ground state's order (spins opposed in all of the Cu1–Cu1 pairs at 3.21 Å, all of the Cu2–Cu3 pairs at 3.29 Å, all at 3.50 Å, all of the Cu2–Cu5 pairs at 3.51 Å and all of the Cu1–Cu5 pairs at 3.53 Å)", "energy_meV_per_magnetic_atom": -36}, {"order": "parallel spins", "energy_meV_per_magnetic_atom": 0}]}, "ground_state": {"method": "r²SCAN", "program": "dft", "energy_above_hull_meV_per_atom": 39}, "notes_on_the_results": {"notes": ["By their coarse meshes of k-points, the list's energies can be several meV off.", "Spins are opposed in all of the Cu1–Cu1 pairs at 3.20 Å and in all of the Cu2–Cu2 pairs at 3.20 Å. The spins form alternating (1 −1 0) layers, 2.5 Å apart.", "This is the lowest state found from 65 collinear starts. The list's distances and energies, per Cu, are from rougher runs with fewer k-points, on one structure from earlier in the search, far from the final one. With the two compared states relaxed and with the full k-points, this state lies 27 meV per Cu below parallel spins. The order that is lowest in the list ends 1.1 meV per Cu above this one. The list leaves out further states, from −31 up.", "Without a U, the gap in r²SCAN of a compound with moments on an open d shell can be several times too narrow."]}}